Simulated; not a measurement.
{"formula": "RbC8", "space_group": "Fddd", "property": "the elastic constants, and the bulk, shear and Young's moduli, in a hybrid", "method": {"name": "small strains in a hybrid, starting from the crystal as relaxed in r²SCANh", "program": "dft", "run_in": "r²SCANh", "as_run": ["The DFT code strained the relaxed crystal in r²SCANh. Its stresses are corrected for a coarse k-mesh by runs of r²SCAN. r²SCAN has next to no gap there, so a second coarse mesh checks that correction. With unscreened exchange a metal's shear constants may be further off."], "by_quantity": ["bulk modulus: r²SCANh, Hill's mean"], "in_general": "The crystal is strained slightly along each independent direction, in the hybrid that relaxed it and its own magnetic order. Each cell's atoms are relaxed on a coarse k-mesh, and r²SCAN's change of stress on a fine one corrects for that, except in a magnetic or correlated insulator, or where a strain nearly closes r²SCAN's gap. The moduli are Hill's means at 0 K. The DFT code relaxes the crystal and each strained cell's atoms, and gives the stresses. Our own scripts combine them and fit the constants.", "caveats": ["Those differ slightly, which adds to the error of any difference between the runs, and can by itself fail a check."]}, "caution": "Some of these results are doubtful; see the notes after them.", "values": {"bulk_modulus_in_GPa": 109, "shear_modulus_in_GPa": 77, "Young's_modulus_in_GPa": 187}, "structure": {"origin_choice": 2, "cell": {"a": 4.947, "b": 8.569, "c": 22.379}, "sites": [["Rb", "8a", 0.125, 0.125, 0.125], ["C", "32h", 0.125, 0.2917, 0], ["C", "32h", 0.125, 0.2916, 0.5008]], "relaxed_in": "r²SCANh", "starting_structure": "a calculated one from the Alexandria database"}, "notes_on_the_results": {"notes": ["The DFT code strained the relaxed crystal in r²SCANh. Its stresses are corrected for a coarse k-mesh by runs of r²SCAN. r²SCAN has next to no gap there, so a second coarse mesh checks that correction. With unscreened exchange a metal's shear constants may be further off.", "Elastic constants in GPa (atoms relaxed under strains of about 2%, x along a and y in the plane of a and b): C₁₁ = 640, C₁₂ = 81.1, C₁₃ = 5.7, C₂₂ = 641, C₂₃ = 6.2, C₃₃ = 55.7, C₄₄ = 6.3, C₅₅ = 5.3, C₆₆ = 280.", "A polycrystal, by Hill's mean: bulk modulus 109 GPa, shear modulus 77.2 GPa, Young's modulus 187 GPa, Poisson's ratio 0.21. The crystal is so anisotropic that the mean is only a rough guide, since Reuss's and Voigt's bounds put the bulk modulus between 49.6 and 169 GPa and the shear modulus between 13.2 and 141 GPa.", "With 96 k-points on the coarse mesh in place of 75, the bulk and shear moduli are 110 and 77.4 GPa, and single strains' stiffnesses move by up to 6%.", "Held at r²SCANh's lattice and not its own, and with its atoms relaxed, r²SCAN gives a bulk modulus of 109 GPa and a shear modulus of 75.2 GPa."], "on_the_method": {"caveats": ["With 96 k-points on the coarse mesh in place of 75, the bulk and shear moduli are 110 and 77.4 GPa, and single strains' stiffnesses move by up to 6%."]}}, "run_times": {"this_calculation": ["r²SCAN relaxation in a fixed cell for the elastic constants, 7 runs (18 atoms, 12×12×12 k-mesh): from 58 s to 3.9 min (both of those: 5 steps) on 16 vCPUs, summing to 13 min.", "r²SCANh relaxation in a fixed cell for the elastic constants, 6 runs (18 atoms, 75 k-points): from 3.3 min (4 steps) to 12 min (6 steps) on 16 vCPUs, summing to 34 min.", "r²SCAN single point for the elastic constants, 12 runs (18 atoms): from 8 s (75 k-points) to 12 s (96 k-points) on 4 vCPUs (Intel Xeon), summing to 2.1 min.", "r²SCAN single point for the elastic constants, 6 runs (18 atoms, 12×12×12 k-mesh): 26 to 43 s each on 16 vCPUs, summing to 3.6 min.", "r²SCANh single point for the elastic constants, 6 runs (18 atoms, 96 k-points): 93 s to 3.8 min each on 16 vCPUs, summing to 14 min.", "Together these used 17 vCPU-hours."]}}